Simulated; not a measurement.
{"step": "CH3OH* → CH3O* + H*", "face": "NiSi(111)", "about": "Part of a network of reactions for the thermal atomic layer deposition of NiSi on itself. The slab was cut from the crystal at rev-vdW-DF2's lattice (a = 5.156, b = 3.364, c = 5.600 Å), and is 8.2 Å thick, with its lowest 57% of atoms held and Ni and Si outermost. In rev-vdW-DF2 it had the lowest surface energy, by only 1 to 3%, of 39 endings of 9 low-index faces that aren't polar, each in its smallest cell, at chemical potentials midway between those of the film's equilibria with its two neighbouring solids. In rev-vdW-DF2's tests of this slab with Cl, CO and an adatom, a finer k-mesh than the energies' moved an energy of adsorption by up to 0.01 eV (0.8%), a wider cell (where the site was the same) by 0.009 eV (0.7%), and more held layers by 0.03 eV (2.3%), where the percentages are of those energies' mean size.", "method": "Plane-wave PAW DFT in our DFT code. rev-vdW-DF2 made the structures and vibrations, from starts that learned potentials proposed, and r²SCAN+rVV10, optB88-vdW and RPBE are single points on those structures. optB88-vdW is close kin to rev-vdW-DF2, so their agreement shows little, and RPBE has no dispersion, so it binds large fragments too weakly. A star marks what is adsorbed. Each fragment is alone in its cell on a clean face, where a film that grows is crowded and rough. Energies are electronic, with no zero-point energy unless they say so. The slab is Ni42Si48, with its lowest 51 atoms held, in a cell of 1.16 nm² by 25 Å, with a dipole correction. Its k-mesh is 2×2 shifted for structures and 3×3 shifted for energies, which are extrapolated from a Gaussian smearing of 0.2 eV. Each energy had a search for lower electronic states. rev-vdW-DF2's also tested for a magnet, and the other methods have spin only where it found one. Wavenumbers are with the slab held still, so by the reduced mass the stretch of a bond to one of its atoms is too low, by up to about half where that atom is much the lighter. Reactants and products are each at their lowest found, and apart, from runs that aren't among those timed here. Free molecules and solids were relaxed in rev-vdW-DF2 too, in cells and meshes of their own, and each method has one cutoff for them and the slab. Atoms count as bonded within 1.22 times the sum of their covalent radii plus 0.1 Å, and hollows of different stacking aren't told apart.", "search": "The learned potential PET-MAD began 18 scans and 40 guesses with the bonds half made, and refined the lowest, which it also tried at 24 other places. Another learned potential climbed from 32 copies of the lowest tops. DFT tried 3 of the lowest paths, and a lower one may exist. Moves between sites and conformers are taken to be faster than the step. One calculator jumped between all these structures, which is the likely cause of any warning on its trajectory's energy.", "known_errors": ["Against 15 barriers of small molecules on Ru, Rh, Ir and NiAl, derived from measurements (three are those of functionals that match molecular beams, one of them RPBE), the mean absolute error was 0.41 eV (46% of the mean size) in rev-vdW-DF2, 0.50 (55%) in r²SCAN+rVV10, 0.35 (39%) in optB88-vdW and 0.16 (18%) in RPBE. On average rev-vdW-DF2 put the 7 from the gas 0.56 eV (77%) too low, the 5 splittings on the surface 0.29 eV (31%) too low and the 3 recombinations 0.28 eV (22%) too high. In rev-vdW-DF2, 29 differences between them of over 0.2 eV (0.87 on average) were 58% off, and 86% had the right sign. So rev-vdW-DF2 missed our pass mark (0.2 eV and 25%, with differences under 50% off and 85% right in sign). RPBE met it. Trends between faces are barely tested. No measured case had a halogen, a precursor or a large ligand, or was on Mo or a silicide.", "A random 162 steps were searched again on PET-MAD alone, about three times as hard and from another seed. In rev-vdW-DF2 its top was over 0.1 eV lower (about 14% of a typical barrier) in 24, and that much higher in 11. Only 10 of the lower ones were converged saddles that lead to the products, and those were at most 0.5 eV lower.", "As a test of the program alone, VASP made r²SCAN+rVV10 single points on the same structures for 1099 steps of smaller fragments without spin. Its barriers differed from our DFT code's by a mean 0.004 eV (0.6% of their mean size), and by at most 0.03."], "outcome": "The top is a saddle that was converged on DFT's forces, with a negative curvature along its mode. DFT relaxations from its two sides gave the structures before and after it. Those could stop at 0.05 eV/Å, so either may be a shelf and no true minimum.", "top_above_the_reactants_eV": {"rev-vdW-DF2": 0.27, "r²SCAN+rVV10": 0.31, "optB88-vdW": 0.27, "RPBE": 0.33, "range": "0.06 eV, 20% of their mean size (0.04 eV without RPBE)"}, "top_above_the_free_molecule_eV": {"rev-vdW-DF2": -0.58, "r²SCAN+rVV10": -0.73, "optB88-vdW": -0.57, "RPBE": 0.08, "range": "0.81 eV, 165% of their mean size (0.16 eV without RPBE)", "signs": "differ, but only by RPBE's"}, "reaction_energy_eV": {"rev-vdW-DF2": -1.31, "r²SCAN+rVV10": -1.42, "optB88-vdW": -1.41, "RPBE": -1.34, "range": "0.11 eV, 8% of their mean size (0.11 eV without RPBE)", "signs": "agree"}, "rates": {"about": "By transition-state theory, at kT/h over the highest in free energy of the top and the two sides, with no tunnelling, diffusion or count of equivalent paths. Where two fragments meet, a constant is per site, and is to be multiplied by both coverages. The adsorbate's atoms vibrate harmonically on a rigid slab, with imaginary modes and those under 50 cm⁻¹ raised to that, which understates the entropy of what is loosely bound.", "°C": [200, 300, 400], "forward": {"rev-vdW-DF2_zero_point_change_to_the_top_eV": -0.17, "rev-vdW-DF2_prefactor_over_the_top_at_300_°C_per_s": "3.9e+12", "log10_rate_constant_per_s": {"rev-vdW-DF2": [11.5, 11.8, 11.9], "r²SCAN+rVV10": [11.1, 11.4, 11.6], "optB88-vdW": [11.6, 11.8, 11.9], "RPBE": [10.9, 11.2, 11.5], "range": [0.7, 0.6, 0.4], "range_without_RPBE": [0.5, 0.4, 0.3]}}, "backward": {"rev-vdW-DF2_zero_point_change_to_the_top_eV": -0.07, "rev-vdW-DF2_prefactor_over_the_top_at_300_°C_per_s": "3.2e+12", "log10_rate_constant_per_s": {"rev-vdW-DF2": [-3.6, -0.8, 1.2], "r²SCAN+rVV10": [-5.2, -2.1, 0.1], "optB88-vdW": [-4.7, -1.7, 0.5], "RPBE": [-4.6, -1.6, 0.6], "range": [1.6, 1.3, 1.1], "range_without_RPBE": [1.6, 1.3, 1.1]}}, "from_the_gas": {"about": "Of an ideal gas that is trapped at every collision, and then either leaves or takes this step, on 15 sites a nm².", "collisions_per_site_and_s_at_10_Pa": [14000.0, 13000.0, 12000.0], "log10_chance_per_collision": {"rev-vdW-DF2": [0.0, 0.0, 0.0], "r²SCAN+rVV10": [0.0, 0.0, 0.0], "optB88-vdW": [0.0, 0.0, 0.0], "RPBE": [-3.6, -3.6, -3.5], "range": [3.6, 3.6, 3.5], "range_without_RPBE": [0.0, 0.0, 0.0]}}}, "in_rev-vdW-DF2": {"apart": {"CH3OH*": "O to 1 Si", "CH3O*": "O to 1 Si", "H*": "H to 1 Si"}, "along_the_path": {"before": {"eV_against_the_top_on_the_structures_mesh": -0.26, "parting_O5–H6_Å": 0.99, "bonded": "O to 1 Si"}, "top": {"eV_against_the_top_on_the_structures_mesh": 0.0, "parting_O5–H6_Å": 1.26, "bonded": "O to 1 Si; H to 1 Si"}, "after": {"eV_against_the_top_on_the_structures_mesh": -0.9, "parting_O5–H6_Å": 2.59, "bonded": "O to 1 Si; H to 1 Si"}}, "at_the_top": {"bonds_to_the_slab_Å": {"O5–Si(s)": [1.79], "H6–Si(s)": [1.84]}, "own_bonds_Å": {"C1–H2": 1.1, "C1–H3": 1.1, "C1–H4": 1.1, "C1–O5": 1.45, "O5–H6": 1.26}, "bader_charge_e": -0.44, "bader_charges_e": {"C1": 0.43, "H2": 0.04, "H3": 0.05, "H4": 0.04, "O5": -1.23, "H6": 0.23}, "work_function_eV": {"clean": 4.92, "with_it": 4.37}, "largest_move_of_a_slab_atom_Å": 0.15, "wavenumbers_cm-1": "1319i 78 103 120 211 308 447 785 955 1096 1131 1211 1410 1425 1436 2937 3024 3053", "structure_Å": "C1 0.00 0.00 2.45; H2 -0.40 -0.39 3.39; H3 1.01 0.40 2.60; H4 -0.66 0.79 2.05; O5 0.07 -1.11 1.52; H6 -1.07 -1.46 1.14; Si(s) 0.91 -1.05 -0.06; Si(s) -2.30 -1.93 -0.15"}}, "notes": ["No barrier was sought between the gas and its adsorbed state."], "run_times": ["a search for a fragment's poses with the learned potential PET-MAD (96 atoms): 406 s on 16 vCPUs (AMD EPYC).", "a search for a step's saddles with the learned potential PET-MAD (96 atoms): 1,001 s on 16 vCPUs (AMD EPYC).", "rev-vdW-DF2 search for a saddle and its ends in our DFT code, with the learned potential PET-MAD choosing the steps (96 atoms): 1,112 s on 16 vCPUs (AMD EPYC).", "rev-vdW-DF2 relaxation of a slab in our DFT code (90 atoms): 40 s on 16 vCPUs (AMD EPYC).", "rev-vdW-DF2 single point on a slab in our DFT code, with a search for lower electronic states, 3 runs (90 to 96 atoms): 27 to 405 s each on 16 vCPUs (AMD EPYC).", "r²SCAN+rVV10 single point on a slab in our DFT code, with a search for lower electronic states, 2 runs (90 to 96 atoms): 126 to 164 s each on 16 vCPUs (AMD EPYC).", "optB88-vdW single point on a slab in our DFT code, with a search for lower electronic states, 2 runs (90 to 96 atoms): 44 to 81 s each on 16 vCPUs (AMD EPYC).", "RPBE single point on a slab in our DFT code, with a search for lower electronic states, 2 runs (90 to 96 atoms): 29 to 59 s each on 16 vCPUs (AMD EPYC, Intel Xeon).", "searches for saddles and their ends with a learned potential, and not DFT (96 atoms): 21 s on one shared H100.", "rev-vdW-DF2 force constants of an adsorbate by finite differences in our DFT code (96 atoms): 579 s on 16 vCPUs (AMD EPYC)."]}